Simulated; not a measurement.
{"formula": "NpZrS4", "space_group": "C2/m", "property": "refractive index and optical absorption", "method": {"name": "r²SCAN+rVV10 by independent particles, moved to HSE06's gap, without excitons, local fields, phonons or spin–orbit coupling", "program": "dft", "known_error": "We have no test on magnets, and in our tests on 54 other crystals with direct gaps over 1.2 eV, it missed the refractive index measured below the gap by 3% on average."}, "notes": ["Spin–orbit coupling, which is left out, splits a partly filled f shell, and may change the gap and this spectrum markedly.", "The onsets share the error of HSE06's gap. We have no test on such magnets, and in our tests on four magnetic dioxides of actinides HSE06 missed the measured gap by 0.3 eV on average.", "The remaining notes are on the crystal's structure and ground state.", "A partly filled 5f shell has several states in r²SCAN, and a calculation can end in one that is up to 0.1 eV per atom above the lowest, with another gap and another ranking of the magnetic orders.", "The ground state's moments on neptunium are the spins alone, without the orbital moments that spin–orbit coupling brings. The real moments on neptunium, and their order, may be quite different, or they may vanish.", "r²SCAN puts the filled 5f levels of neptunium too high and the empty ones too low, so the real gap may be much wider than r²SCAN's.", "r²SCAN+rVV10 can choose the wrong magnetic order, or give one to a crystal that really has none."], "values": {"refractive_index_at_long_wavelengths": 2.6, "electronic_permittivity": 6.75, "refractive_index_at_589_nm": 2.84, "refractive_index_at_589_nm_by_polarisation": {"nearly perpendicular to the bc plane": 2.54, "along b": 2.94, "at 3° from c": 3.03}, "birefringence_at_long_wavelengths": 0.385, "birefringence_at_589_nm": 0.493, "abbe_number": null, "onset_of_direct_absorption_at_1_per_μm_eV": 2.48, "onset_above_band_gap_eV": 0.26, "onset_of_direct_absorption_at_10_per_μm_eV": 2.95, "direct_absorption_at_589_nm_per_μm": 0, "efficiency_of_an_ideal_solar_cell_0.5_μm_thick_by_direct_absorption_percent": 11.6}, "structure": {"cell": {"a": 11.887, "b": 3.858, "c": 6.707, "beta": 101.37}, "sites": [["Np", "2a", 0, 0, 0], ["Zr", "2d", 0, 0.5, 0.5], ["S", "4i", 0.1187, 0, 0.3848], ["S", "4i", 0.3786, 0, 0.1404]], "relaxed_in": "r²SCAN+rVV10", "starting_structure": "a calculated one from the Alexandria database"}, "ground_state": {"method": "r²SCAN+rVV10", "program": "dft", "energy_above_hull_meV_per_atom": 109, "magnetic_order": "antiferromagnetic"}, "notes_on_the_results": {"notes": ["Every transition is moved up by 1.19 eV, which makes the least direct gap 2.37 eV, as in HSE06. The band gap in HSE06 is 2.22 eV, and without phonons nothing is absorbed between the two.", "The transition across r²SCAN+rVV10's least direct gap is forbidden or nearly so: its Kane energy 2|p|²/m is under 0.01 eV. The first transition at that point whose mean Kane energy is 1 eV or more lies 1.07 eV higher.", "The polarisations' onsets lie close together: their spread, from where one reaches 1 per μm to where all do, is 0.04 eV.", "Up to 9 eV, the mean ε₂, smoothed by 0.1 eV, has peaks of 9.0 at 4.5 eV, 6.1 at 5.7 eV and 6.4 at 7.5 eV.", "The mean index rises by 0.3192 from 656 to 486 nm, for an Abbe number of 5.8, which doesn't count, since the crystal absorbs at or near those wavelengths.", "Sunlight (AM1.5G) offers 10.2 mA/cm² above the band gap of 2.22 eV, of which a film 500 nm thick on a mirror, with no reflection at its front, absorbs 6.6 by direct transitions. With only the radiative loss of a perfect absorber with that gap, a film's efficiency would be 11.6%. That is as uncertain as the absorption near the edge.", "The shift exceeds the gap that it corrects, so the strength of the absorption near the edge is uncertain. Where that absorption is strong, the index is uncertain too, even at long wavelengths. In a magnet one shift for all transitions is crude, and those within an ion's own shell, which colour many such crystals, are missing. Local fields would lower the index and the absorption most for light polarised perpendicular to its layers. In our tests on four layered semiconductors, that index less the one within the layers was 0.2 to 0.6 too high, so a large birefringence may be half the real one, and a small one many times too small or of the wrong sign. With Np, spin–orbit coupling could lower the edge by anything from almost nothing to about 1.2 eV, and no value from this spectrum is corrected for that. If p, d or f levels of Np form a band edge, spin–orbit coupling mixes them, which can brighten a weak or forbidden transition, though not one that parity forbids. r²SCAN+rVV10 misplaces the f levels of Np, so the transitions from or to them are unreliable."]}, "run_times": {"this_property": ["HSE06 single point with band energies, 2 runs (12 atoms, 24 k-points, bands at 5 k-points, spin-polarised): 9.3 to 16 min each on 16 vCPUs (Intel Xeon).", "PBEsol+U single point, 2 runs (12 atoms, 12 k-points, spin-polarised): 10 to 93 s each on 4 vCPUs (Intel Xeon).", "PBEsol+U search for the lowest filling of the orbitals (12 atoms, 12 k-points, spin-polarised, light settings): 1.7 min on 4 vCPUs (Intel Xeon).", "r²SCAN+rVV10 single point with independent-particle optics, 2 runs (12 atoms, 144 k-points, spin-polarised): 4.6 min (1 k-point for the optics, 53 empty bands) and 23 min (90 empty bands, k·p interpolation between the k-points) on 16 vCPUs (Intel Xeon).", "Together these used 14 vCPU-hours."]}}